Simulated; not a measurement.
{"formula": "Ca4Fe9O17", "space_group": "C2", "property": "surface energy and work function", "of": {"face": "(1 1 0)", "terminations": ["2 O, with Fe at 0.17 Å, FeO3 at 0.31 Å, Ca at 0.57 Å, 2 Fe at 0.79 Å and O at 1.51 Å beneath it as cut", "2 O, with Fe at 0.15 Å beneath it as cut"]}, "method": {"name": "r²SCAN on a slab", "program": "dft", "known_error": "In our r²SCAN tests on four faces of Fe and Ni, work functions were 0.25 to 1.0 eV too low, and Fe's mean surface energy matched measurement; other magnets' are untested."}, "notes": ["The slab was started in the crystal's magnetic order, and no other was tried at the face.", "The surface stress is rough: in our test on one face of a metal, it went from 0.8 to 1.9 N/m with the mesh and the thickness.", "The moments are sizes, for each element's outermost atoms, however deep those lie. Each is within a sphere whose radius is about 0.4 of its atom's shortest bond, so a change in that bond at the face changes the value by that alone.", "The cut breaks 11.8 Fe–O (1.86 to 2.11 Å) and 5.9 Ca–O (2.30 to 2.46 Å) bonds per nm², for the two new faces together.", "The slab's two sides differ, so its energy and stress are their means, and any pair of numbers is in the order of the terminations.", "The slab's atoms weren't shaken in DFT, so any distortion that orders the orbitals at the face may have been missed. In our tests with a U on six faces whose ions have a choice of orbitals, shaking lowered two surface energies, by 12 and 23%.", "The slab is bare and stoichiometric. A learned potential (PET-OMat) chose its cut and starting positions, from which r²SCAN relaxed it, with its middle held. A reconstruction may have been missed, and no other thickness was tried.", "The remaining notes are on the crystal's structure and ground state.", "A non-collinear magnetic order, of which none was calculated, may be lower.", "Without a U, r²SCAN can turn an insulating oxide or halide with moments into a metal.", "r²SCAN can give a metal moments that are too large, or that the real one lacks, and can choose the wrong order."], "caution": "Some of these results are doubtful; see the notes after them.", "structure": {"cell": {"a": 10.365, "b": 5.972, "c": 11.395, "beta": 98.68}, "sites": [["Ca", "4c", 0.0409, 0.0004, 0.7531], ["Ca", "4c", 0.207, 0.5, 0.7453], ["Fe", "2a", 0, 0.247, 0], ["Fe", "2a", 0, 0.7517, 0], ["Fe", "2b", 0, 0.6636, 0.5], ["Fe", "4c", 0.1287, 0.4993, 0.2701], ["Fe", "4c", 0.1675, 0.1677, 0.5003], ["Fe", "4c", 0.2485, 0.0045, 0.9915], ["O", "2b", 0, 0.994, 0.5], ["O", "4c", 0.0067, 0.6538, 0.6742], ["O", "4c", 0.0992, 0.5015, 0.1026], ["O", "4c", 0.1005, 0.9948, 0.0982], ["O", "4c", 0.1346, 0.2094, 0.3296], ["O", "4c", 0.1461, 0.2569, 0.9017], ["O", "4c", 0.1533, 0.7508, 0.9028], ["O", "4c", 0.1669, 0.5031, 0.5226], ["O", "4c", 0.2141, 0.1371, 0.671]], "relaxed_in": "r²SCAN", "starting_structure": "a calculated one from the Materials Project", "slab": {"atoms": 60, "thickness_A": 10.3, "surface_cell": {"a": 5.98, "b": 11.39, "gamma": 97.5}}}, "values": {"mean_surface_energy_J_per_m2": 1.16, "work_function_eV": [4.62, 4.6], "mean_tensile_surface_stress_averaged_over_directions_N_per_m": 0.6, "outer_atoms_move_out_from_slab_middle_A": [{"O": -0.08}, {"O": {"least": -0.14, "greatest": -0.01}}], "moment_within_spheres_of_topmost_atoms_μB": [{"O": 0.28, "Fe": 3.19}, {"O": 0.28, "Fe": 3.25}], "their_moment_within_spheres_in_the_crystal_μB": [{"O": 0.21, "Fe": 3.57}, {"O": 0.21, "Fe": 3.57}]}, "ground_state": {"method": "r²SCAN", "program": "dft", "energy_above_hull_meV_per_atom": 15, "magnetic_order": "ferrimagnetic", "kind_of_order_is_decided_in_this_method": false}, "notes_on_the_results": {"notes": ["In r²SCAN+U (U = 2.5 eV on Fe) the crystal has a gap of 0.34 eV. Here it's relaxed and cut without the U, which our slabs keep only for closed shells, or for magnets with a clear gap. The slab's d or f electrons may still have settled in other orbitals than the crystal's, which isn't checked directly.", "Another cut of this face gives 1.2 J/m², as the mean of its two sides.", "The remaining notes are on the crystal's structure and ground state.", "The magnetic order is undecided, since the lowest states are too close to rank with confidence.", "The ground state's Fermi level lies about 0.3 eV above a gap of about 0.7 eV, with 1 electron between them for every 30 atoms."]}, "run_times": {"this_property": ["The learned potential PET-OMat, first guess at the structure, which DFT may not use (30 atoms): 11 s on 4 vCPUs (AMD EPYC).", "The learned potential PET-OMat, screening and relaxations of candidate slabs, 5 runs: from 72 s (at most 96 atoms, 1 face) to 5.3 min (at most 96 atoms, 11 faces) on 16 vCPUs (AMD EPYC), summing to 13 min.", "r²SCAN relaxation in a fixed cell, 5 runs (spin-polarised, cell with vacuum): from 4.0 min (60 atoms, 28 k-points, 6 steps) to 11 min (60 atoms, 28 k-points, 7 steps) on 16 vCPUs, summing to 37 min.", "r²SCAN single point, 8 runs (spin-polarised): from 3.6 min (30 atoms, 100 k-points, cell with vacuum) to 13 min (60 atoms, 50 k-points, cell with vacuum) on 16 vCPUs, summing to 58 min.", "Together these used 29 vCPU-hours.", "These runs were for 5 cuts of its faces together."]}}